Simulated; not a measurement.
{"formula": "Sr2MnZrS5", "space_group": "Cmc2_1", "property": "dielectric response", "method": {"name": "r²SCAN finite displacements for the vibrations and the Born charges, by forces and Berry phases, and PBEsol+U (U = 3.9 eV on Mn) perturbation theory for the electronic permittivity, at 0 K, in its magnetic order and averaged over that order's domains", "program": "dft", "known_error": "In our tests on magnetic insulators, nearly all with a U, PBEsol's electronic permittivity on its own structures was typically 17% above the measured one (17 crystals, whose mean errors ran from 5 to 40%), and in CrN, where it stood in as it does here, both permittivities were about 35% above those of one measured film."}, "notes": ["The indices and the reflectance, at normal incidence, hold well below the gap and above the vibrations, and the polarisability is by Clausius and Mossotti's relation. A single permittivity is a mean over directions, and the single index and the reflectance follow from the mean electronic permittivity. The principal indices are listed lowest first, and the birefringence is their spread.", "Tensors have x along a and y in the plane of a and b, and a Born tensor is that of the atom at its site's listed position, with a row for each direction of the field. An element's sites are numbered in the structure's order.", "The listed frequencies are harmonic, at Γ and transverse, with each degenerate set given once. Stability away from Γ wasn't calculated.", "The static permittivity is for a cell that keeps its shape, so it leaves out any part from a piezoelectric strain.", "The remaining notes are on the crystal's structure and ground state.", "r²SCAN can choose the wrong magnetic order, or give one to a crystal that really has none."], "caution": "Some of these results are doubtful; see the notes after them.", "structure": {"cell": {"a": 3.927, "b": 17.093, "c": 12.513}, "sites": [["Sr", "4a", 0, 0.102, 0], ["Sr", "4a", 0, 0.127, 0.3634], ["Mn", "4a", 0, 0.4418, 0.2301], ["Zr", "4a", 0, 0.2127, 0.6528], ["S", "4a", 0, 0.062, 0.6238], ["S", "4a", 0, 0.2803, 0.014], ["S", "4a", 0, 0.3033, 0.2914], ["S", "4a", 0, 0.3581, 0.6743], ["S", "4a", 0, 0.501, 0.3972]], "relaxed_in": "r²SCAN", "starting_structure": "a calculated one from the Alexandria database"}, "values": {"static_permittivity": 25.8, "electronic_permittivity": 6.83, "ionic_permittivity": 19.0, "refractive_index": 2.61, "principal_refractive_indices": [2.456, 2.643, 2.736], "birefringence": 0.28, "reflectance_below_the_gap": 0.199, "electronic_polarisability_Å3_per_formula_unit": 33.1, "static_permittivity_tensor": [[42.6, 0, 0], [0, 16.3, 0], [0, 0, 18.6]], "electronic_permittivity_tensor": [[7.48, 0, 0], [0, 6.98, 0], [0, 0, 6.03]], "born_charges_e": [{"site": "Sr1", "mean": 2.68, "tensor": [[2.32, 0, 0], [0, 2.94, 0.56], [0, 0.41, 2.78]]}, {"site": "Sr2", "mean": 2.62, "tensor": [[2.41, 0, 0], [0, 2.63, -0.58], [0, 0.05, 2.81]]}, {"site": "Mn", "mean": 1.66, "tensor": [[1.69, 0, 0], [0, 1.71, 0.44], [0, 0.29, 1.58]]}, {"site": "Zr", "mean": 5.13, "tensor": [[7.09, 0, 0], [0, 5.29, 0.11], [0, -0.11, 3.0]]}, {"site": "S1", "mean": -2.15, "tensor": [[-2.1, 0, 0], [0, -3.02, -0.16], [0, -0.17, -1.33]]}, {"site": "S2", "mean": -2.66, "tensor": [[-4.04, 0, 0], [0, -1.43, -0.02], [0, -0.07, -2.52]]}, {"site": "S3", "mean": -2.46, "tensor": [[-3.49, 0, 0], [0, -1.78, 0.04], [0, 0, -2.11]]}, {"site": "S4", "mean": -2.52, "tensor": [[-1.91, 0, 0], [0, -3.68, -0.14], [0, -0.1, -1.96]]}, {"site": "S5", "mean": -2.3, "tensor": [[-1.98, 0, 0], [0, -2.66, -0.13], [0, -0.16, -2.24]]}], "infrared_active_frequencies_cm-1": [46, 59, 62, 67, 70, 87, 91, 91, 95, 105, 105, 114, 119, 120, 129, 140, 146, 164, 187, 188, 191, 209, 214, 216, 223, 225, 229, 235, 239, 243, 258, 269, 269, 277, 289, 294, 304, 320, 320, 321, 336, 358], "permittivity_that_each_adds": [1.83, 0.23, 4.27, 0.01, 0.0, 0.13, 2.6, 0.96, 0.08, 0.15, 0.02, 0.01, 0.29, 0.14, 0.18, 4.16, 0.01, 0.06, 0.24, 0.02, 0.13, 0.05, 0.52, 0.03, 0.04, 0.39, 1.54, 0.17, 0.01, 0.03, 0.17, 0.12, 0.01, 0.08, 0.0, 0.01, 0.04, 0.06, 0.02, 0.09, 0.09, 0.0], "other_optical_frequencies_cm-1": [48, 69, 87, 95, 154, 191, 210, 218, 321], "highest_polar_longitudinal_frequency_cm-1": 359}, "ground_state": {"method": "r²SCAN", "program": "dft", "energy_above_hull_meV_per_atom": 19, "magnetic_order": "antiferromagnetic"}, "notes_on_the_results": {"notes": ["Perturbation theory here doesn't take r²SCAN with spin, so the electronic permittivity is PBEsol+U's, on the same structure. HSE06 gave no electronic permittivity. One of its runs stopped before its end. So PBEsol stood in for HSE06, with a U of 3.9 eV on Mn. In our tests PBEsol+U's value was 8 to 34% above HSE06's in seven magnets, and 81% in one with a narrow gap, so it doesn't compare well with another crystal's in HSE06.", "Of the 19.0 that the ions add to the mean permittivity, 4.27 comes from the vibration at 62 cm⁻¹ (kinetic energy 68% Zr and 25% Sr), 4.16 from that at 140 cm⁻¹ (81% S and 11% Mn) and 2.60 from that at 91 cm⁻¹ (45% Mn, 26% S and 20% Sr). The lowest vibration that adds 0.1 or more is at 46 cm⁻¹ (36% Sr, 32% S and 23% Zr), and adds 1.83. The polar vibrations' mean frequency, weighted by what each adds and taken over inverse squares, is 82 cm⁻¹.", "The lowest optical vibration's kinetic energy is 36% Sr, 32% S and 23% Zr, and the highest one's 62% S and 36% Mn.", "With so narrow a gap the electronic permittivity can be far off.", "For comparison, the crystal was relaxed again and calculated wholly in PBEsol, with a U of 3.9 eV on Mn. Its volume there is 3.7% smaller. Its gap on the k-mesh is then 0.95 eV. That gives a mean electronic permittivity of 7.17 and a static one of 27.5, with the lowest vibration at 46 cm⁻¹. That relaxation, and any run in PBEsol with phonons or Berry phases, count in this record's times, but not in its values.", "The remaining notes are on the crystal's structure and ground state.", "Without a U, the gap in r²SCAN of a compound with moments on an open d shell can be several times too narrow."]}, "run_times": {"this_property": ["r²SCAN finite-difference Γ-point phonons with their ground state (36 atoms, 36 k-points, spin-polarised): 38 min on 16 vCPUs (AMD EPYC).", "r²SCAN single point with Berry-phase polarisation, 55 runs (36 atoms, 75 k-points, spin-polarised): 48 s to 2.9 min each on 16 vCPUs (AMD EPYC), summing to 1.8 h.", "HSE06 single point (36 atoms, 12 k-points, spin-polarised): 2.4 min on 16 vCPUs (AMD EPYC).", "HSE06 DFPT permittivity and Born charges with their ground state, unfinished (36 atoms, 12 k-points, spin-polarised): 10 h on 32 vCPUs (AMD EPYC).", "PBEsol+U single point (36 atoms, 12 k-points, spin-polarised): 43 s on 4 vCPUs (AMD EPYC).", "PBEsol+U single point, 3 runs (36 atoms, spin-polarised): from 38 s (48 k-points) to 47 s (64 k-points) on 16 vCPUs (AMD EPYC), summing to 2.1 min.", "PBEsol+U single point with band energies, 5 runs (36 atoms, spin-polarised): from 76 s (48 k-points, bands at 21 k-points) to 2.9 min (60 k-points, bands at 86 k-points) on 16 vCPUs (AMD EPYC), summing to 9.4 min.", "PBEsol+U DFPT permittivity and Born charges with their ground state (36 atoms, 36 k-points, further k-points of its own for the field's response, spin-polarised): 4.6 min on 16 vCPUs (AMD EPYC).", "PBEsol+U relaxation (36 atoms, 24 k-points, spin-polarised, 7 steps): 53 s on 16 vCPUs (AMD EPYC).", "PBEsol+U DFPT Γ-point phonons, permittivity and Born charges with their ground state (36 atoms, 36 k-points, further k-points of its own for the field's response, spin-polarised): 11 min on 32 vCPUs (AMD EPYC).", "Together these used 371 vCPU-hours."]}}